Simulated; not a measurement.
{"material": "amorphous SiO₂/largely crystalline HfO₂ with an oxide layer of 50% Ce and 50% Ga", "family": "dipole layers between amorphous silica and largely crystalline hafnia", "design": {"dopant": "Ce", "codopant": "Ga", "share": 50}, "added_cations_1e14_per_cm2": {"Ce": 3.63, "Ga": 3.63}, "method": "Learned potentials made this structure. NEP89 quenched the two films, and PET-MAD relaxed them, and then, with every mass set to 25 u, melted the middle of the stack at 5000 K, held it at 3200 K for 4.5 ps, cooled it to 1400 K in 9 ps and then to 100 K, and relaxed it. r²SCAN at 500 eV (PAW, Γ point, dipole correction) then relaxed it for up to 12 steps, towards 0.12 eV/Å. Atoms tagged 0 stayed where the potentials put them, and those tagged 2 moved as one body. The undoped stacks' and crystalline oxides' values were calculated beforehand in the DFT code, with the same PAW files. A threshold shift is the vacuum step of a blank, which is the same stack with a layer of HfO₂, less this stack's.", "check_against_measurements": "This method missed its check: for six elements, differences between mean shifts were 0.32 V off, where 0.25 was allowed and predicting no change gives 0.44. That supports a large change's direction, and not its size. The other quantities are unchecked. No measured shift was compared for Ce. No measured shift was compared for Ga.", "limits": "There is no silicon channel, gate metal or fixed charge, and the layer was put at the interface by hand. The potentials have no explicit long-range electrostatics. PET-MAD's energies favour large dipoles more than r²SCAN's do, so it probably exaggerates differences between layers. The slab's free faces can set its gap. The melt's height is fixed by an assumed volume for each oxide, which the added thickness mostly repeats.", "note": "This is one small glass. Its step scatters from glass to glass by 0.6 to 1.2 V, depending on the layer, so only the mean of many is a prediction. A state's shares are as the DFT code divides it among the atoms, and another division would give other shares.", "zero_of_the_shifts": "The blank only adds HfO₂ to HfO₂, which should shift nothing, yet its vacuum step lies 0.26 ± 0.05 V from that of the stack with no layer, for an unknown cause. So the zero of these shifts is unsure by about that much, and those from the blank were mostly more negative than the measured ones. This layer's mean shift is negative from the blank and positive from the stack with no layer, so the calculation doesn't show which way it moves a threshold.", "threshold_shift_of_all_cells_V": {"mean": -0.253, "standard_error": 0.059, "cells": 126, "mean_from_the_stack_with_no_layer": 0.024}, "r2SCAN": {"vacuum_step_hafnia_less_silica_eV": -0.205, "slab_gap_eV": 1.965, "highest_filled_state_shares": {"O": 0.93, "Si": 0.0, "Hf": 0.02, "Ga": 0.01, "Ce": 0.04}, "lowest_empty_state_shares": {"O": 0.04, "Si": 0.0, "Hf": 0.0, "Ga": 0.0, "Ce": 0.96}, "threshold_shift_V": -0.679, "largest_force_left_eV_per_angstrom": 0.108, "dopants": {"Ce": {"effective_coordination_number": 4.02, "oxygen_bond_angstrom": 2.167, "share_of_its_oxygens_on_Si": 0.21, "share_of_its_oxygens_on_Hf": 0.43}, "Ga": {"effective_coordination_number": 3.93, "oxygen_bond_angstrom": 1.865, "share_of_its_oxygens_on_Si": 0.15, "share_of_its_oxygens_on_Hf": 0.62}}, "Si_O_Si_bridges": 45, "oxygens_on_one_Si": 5, "O_O_bonds": 0}, "structure_from_the_learned_potentials": {"cell_angstrom": [10.5, 10.5, 29.0], "elements": "O Si O O O O Si O O O Si O O Si O O Si Si Si O O Si O O O Si Si O Si O O O Si O O Si Si O O Si O Si O Si O O O O Si Si O O Si O O Si O O Si O O O O O O O Si O O O Si O O O Hf O O O O O Hf O O Hf O O Hf O O O Hf O O O Hf O O O Hf O Hf O O O O O O O O O O O Hf O O Hf Hf Hf O O Hf O O Hf Hf Hf Hf Hf Hf Hf O O O Hf Hf Hf O O O O O O Hf O O Ga Ce O O O O O Ga Ga Ce Ce O O Ga O O Ce O O O O", "tags": "0100100010110011011101001011001101001001100010000001001000010111011011111122122211121122122121122121112221121222221121222221212221111111211112121111111111111111111111", "positions_angstrom": [[7.891, 5.193, 6.404], [9.385, 1.771, 10.36], [6.822, 0.282, 8.133], [1.609, 0.13, 8.084], [1.625, 1.264, 10.418], [0.536, 1.276, 5.962], [8.693, 3.921, 7.068], [8.406, 7.182, 8.105], [3.453, 0.424, 12.035], [0.491, 7.145, 7.997], [9.144, 4.626, 10.174], [7.833, 1.837, 9.931], [2.058, 3.404, 5.454], [9.74, 7.282, 9.044], [9.979, 6.037, 10.083], [6.711, 8.601, 10.074], [4.563, 2.6, 8.342], [3.386, 3.839, 10.711], [5.276, 3.454, 12.718], [7.831, 4.976, 11.023], [5.439, 8.671, 7.837], [9.724, 9.38, 11.336], [3.94, 5.146, 5.315], [1.858, 6.798, 5.724], [2.93, 7.672, 10.154], [4.308, 0.776, 6.014], [7.544, 5.48, 12.547], [6.802, 6.95, 12.325], [6.03, 9.64, 8.987], [7.02, 7.79, 5.931], [5.766, 9.574, 12.312], [5.546, 1.887, 12.227], [7.302, 1.797, 8.4], [9.718, 8.692, 9.829], [4.41, 7.724, 5.569], [0.564, 7.515, 6.401], [6.873, 8.476, 11.717], [9.622, 7.086, 5.773], [4.414, 2.258, 5.265], [2.178, 1.494, 11.936], [9.632, 0.519, 11.332], [1.221, 1.483, 8.886], [6.127, 2.892, 8.44], [3.434, 6.524, 6.051], [4.73, 4.332, 11.439], [3.928, 3.719, 7.388], [5.436, 10.142, 5.656], [4.317, 1.161, 7.605], [8.194, 6.815, 6.524], [3.628, 3.622, 5.799], [8.135, 2.38, 7.116], [3.788, 5.443, 15.943], [0.884, 2.815, 6.383], [3.536, 6.479, 7.661], [10.1, 1.479, 8.944], [1.424, 10.497, 6.462], [8.848, 4.271, 8.628], [2.868, 0.084, 5.726], [5.616, 8.594, 6.22], [9.832, 3.285, 10.843], [0.703, 9.109, 6.143], [9.67, 2.094, 15.297], [1.294, 1.229, 13.222], [5.18, 0.13, 10.032], [10.112, 3.799, 6.294], [3.784, 2.626, 9.725], [3.001, 6.491, 9.177], [1.507, 2.741, 7.899], [2.753, 5.033, 9.796], [8.363, 8.951, 12.101], [5.041, 0.409, 11.646], [2.483, 3.122, 11.834], [2.079, 9.141, 14.448], [6.567, 8.845, 19.945], [10.086, 0.789, 22.206], [8.339, 10.173, 21.919], [10.04, 1.11, 20.084], [6.587, 9.851, 23.73], [8.337, 7.45, 21.727], [8.334, 2.2, 21.719], [10.248, 5.122, 18.194], [3.012, 0.814, 16.273], [6.63, 7.655, 15.86], [4.835, 8.704, 23.308], [10.054, 6.33, 20.024], [8.27, 1.174, 18.129], [1.335, 8.706, 23.311], [1.335, 4.927, 21.921], [4.162, 3.611, 13.914], [4.835, 10.174, 21.916], [8.335, 3.451, 23.305], [4.996, 1.266, 18.052], [8.336, 4.925, 21.919], [1.405, 6.452, 18.087], [8.372, 7.696, 19.597], [3.087, 2.158, 23.675], [3.09, 7.41, 23.684], [6.782, 6.268, 19.825], [6.586, 6.038, 22.21], [6.366, 2.165, 15.544], [10.053, 10.377, 18.325], [3.084, 1.102, 19.927], [4.833, 4.926, 21.92], [6.582, 7.41, 23.678], [6.585, 2.159, 23.673], [3.102, 6.359, 20.077], [6.55, 3.559, 19.695], [4.832, 7.451, 21.724], [3.074, 8.895, 19.824], [4.833, 2.2, 21.719], [10.082, 2.157, 23.678], [1.335, 10.175, 21.918], [3.085, 0.789, 22.204], [1.332, 7.453, 21.729], [8.817, 5.315, 13.523], [8.406, 2.521, 19.614], [8.337, 8.703, 23.31], [3.058, 5.161, 18.4], [3.084, 9.852, 23.731], [1.332, 2.202, 21.721], [4.834, 3.451, 23.305], [10.087, 9.85, 23.734], [10.083, 7.408, 23.687], [1.344, 7.808, 19.57], [10.085, 6.041, 22.213], [1.324, 2.538, 19.572], [1.334, 3.453, 23.307], [6.587, 0.788, 22.203], [3.084, 6.041, 22.212], [6.543, 10.374, 18.562], [10.068, 8.895, 19.758], [1.447, 3.929, 17.99], [6.552, 1.083, 20.136], [8.522, 8.085, 16.268], [4.786, 7.828, 19.599], [4.772, 2.55, 19.634], [6.585, 4.599, 23.733], [3.058, 3.686, 19.94], [1.476, 5.851, 13.757], [1.119, 1.207, 18.056], [1.388, 9.239, 18.011], [10.085, 4.598, 23.735], [3.049, 10.415, 18.226], [3.083, 4.599, 23.735], [8.457, 3.982, 18.061], [10.315, 5.893, 14.529], [8.333, 3.409, 15.676], [10.015, 4.902, 16.083], [4.709, 6.524, 18.07], [4.835, 9.296, 18.086], [0.538, 8.863, 12.071], [3.888, 6.721, 13.214], [5.417, 6.364, 16.322], [6.818, 4.944, 18.475], [1.016, 0.306, 15.194], [2.418, 8.039, 12.73], [10.148, 3.654, 19.779], [6.556, 4.918, 16.64], [3.198, 5.326, 14.218], [8.85, 6.763, 17.78], [6.583, 4.291, 13.202], [4.538, 2.562, 16.122], [9.762, 7.553, 14.913], [8.141, 9.166, 18.059], [4.508, 3.758, 17.954], [9.814, 9.889, 16.299]]}, "structure_after_r2SCAN": {"cell_angstrom": [10.5, 10.5, 29.0], "elements": "O Si O O O O Si O O O Si O O Si O O Si Si Si O O Si O O O Si Si O Si O O O Si O O Si Si O O Si O Si O Si O O O O Si Si O O Si O O Si O O Si O O O O O O O Si O O O Si O O O Hf O O O O O Hf O O Hf O O Hf O O O Hf O O O Hf O O O Hf O Hf O O O O O O O O O O O Hf O O Hf Hf Hf O O Hf O O Hf Hf Hf Hf Hf Hf Hf O O O Hf Hf Hf O O O O O O Hf O O Ga Ce O O O O O Ga Ga Ce Ce O O Ga O O Ce O O O O", "tags": "0100100010110011011101001011001101001001100010000001001000010111011011111122122211121122122121122121112221121222221121222221212221111111211112121111111111111111111111", "positions_angstrom": [[7.891, 5.193, 6.404], [9.38, 1.801, 10.362], [6.822, 0.282, 8.133], [1.609, 0.13, 8.084], [1.668, 1.297, 10.394], [0.536, 1.276, 5.962], [8.693, 3.921, 7.068], [8.406, 7.182, 8.105], [3.51, 0.565, 12.032], [0.491, 7.145, 7.997], [9.133, 4.651, 10.164], [7.83, 1.844, 9.927], [2.058, 3.404, 5.454], [9.74, 7.282, 9.044], [9.993, 6.043, 10.08], [6.722, 8.633, 10.075], [4.563, 2.6, 8.342], [3.407, 3.921, 10.662], [5.337, 3.552, 12.611], [7.782, 5.047, 10.925], [5.439, 8.671, 7.837], [9.742, 9.408, 11.304], [3.94, 5.146, 5.315], [1.858, 6.798, 5.724], [3.018, 7.787, 10.107], [4.308, 0.776, 6.014], [7.566, 5.564, 12.459], [6.811, 7.02, 12.292], [6.03, 9.64, 8.987], [7.02, 7.79, 5.931], [5.815, 9.682, 12.299], [5.62, 1.983, 12.142], [7.302, 1.797, 8.4], [9.694, 8.705, 9.802], [4.41, 7.724, 5.569], [0.564, 7.515, 6.401], [6.889, 8.548, 11.718], [9.622, 7.086, 5.773], [4.414, 2.258, 5.265], [2.218, 1.601, 11.888], [9.639, 0.544, 11.313], [1.221, 1.483, 8.886], [6.127, 2.892, 8.44], [3.434, 6.524, 6.051], [4.786, 4.408, 11.322], [3.928, 3.719, 7.388], [5.436, 10.142, 5.656], [4.317, 1.161, 7.605], [8.194, 6.815, 6.524], [3.628, 3.622, 5.799], [8.135, 2.38, 7.116], [3.845, 5.679, 15.778], [0.884, 2.815, 6.383], [3.536, 6.479, 7.661], [10.103, 1.507, 8.95], [1.424, 10.497, 6.462], [8.848, 4.271, 8.628], [2.868, 0.084, 5.726], [5.616, 8.594, 6.22], [9.798, 3.316, 10.858], [0.703, 9.109, 6.143], [9.906, 2.235, 15.173], [1.27, 1.358, 13.113], [5.17, 0.15, 10.008], [10.112, 3.799, 6.294], [3.781, 2.67, 9.714], [3.027, 6.57, 9.176], [1.507, 2.741, 7.899], [2.746, 5.124, 9.795], [8.386, 8.998, 12.09], [5.084, 0.498, 11.612], [2.487, 3.229, 11.777], [2.192, 9.351, 14.376], [6.686, 9.107, 19.699], [10.212, 1.07, 21.929], [8.464, 10.454, 21.642], [10.158, 1.373, 19.802], [6.712, 10.132, 23.454], [8.463, 7.73, 21.45], [8.46, 2.481, 21.443], [10.37, 5.365, 17.947], [3.199, 1.066, 16.064], [6.732, 7.852, 15.585], [4.961, 8.985, 23.032], [10.182, 6.594, 19.749], [8.385, 1.439, 17.846], [1.461, 8.986, 23.035], [1.46, 5.208, 21.645], [4.199, 3.734, 13.777], [4.961, 10.455, 21.64], [8.461, 3.732, 23.029], [5.148, 1.5, 17.816], [8.462, 5.206, 21.643], [1.518, 6.701, 17.814], [8.492, 7.943, 19.338], [3.212, 2.439, 23.399], [3.216, 7.691, 23.407], [6.91, 6.528, 19.567], [6.711, 6.319, 21.934], [6.571, 2.294, 15.302], [10.152, 10.619, 18.098], [3.192, 1.367, 19.642], [4.959, 5.207, 21.644], [6.708, 7.691, 23.402], [6.71, 2.44, 23.397], [3.227, 6.632, 19.786], [6.649, 3.833, 19.426], [4.958, 7.732, 21.447], [3.208, 9.152, 19.555], [4.959, 2.481, 21.443], [10.208, 2.438, 23.402], [1.461, 10.456, 21.642], [3.211, 1.07, 21.928], [1.458, 7.734, 21.453], [8.895, 5.395, 13.343], [8.51, 2.78, 19.351], [8.463, 8.984, 23.033], [3.171, 5.41, 18.114], [3.21, 10.132, 23.455], [1.458, 2.483, 21.445], [4.96, 3.732, 23.029], [10.213, 10.131, 23.458], [10.209, 7.689, 23.411], [1.471, 8.055, 19.3], [10.211, 6.322, 21.937], [1.446, 2.787, 19.282], [1.46, 3.734, 23.031], [6.713, 1.069, 21.927], [3.21, 6.322, 21.936], [6.672, 10.613, 18.316], [10.189, 9.146, 19.5], [1.572, 4.168, 17.715], [6.7, 1.355, 19.863], [8.62, 8.302, 16.008], [4.922, 8.065, 19.332], [4.884, 2.814, 19.38], [6.71, 4.88, 23.457], [3.169, 3.955, 19.677], [1.562, 5.99, 13.585], [1.2, 1.453, 17.739], [1.512, 9.5, 17.747], [10.21, 4.879, 23.459], [3.195, 10.631, 17.994], [3.209, 4.88, 23.459], [8.554, 4.238, 17.81], [10.383, 6.042, 14.323], [8.477, 3.521, 15.518], [10.134, 5.057, 15.864], [4.9, 6.717, 17.829], [4.968, 9.52, 17.812], [0.573, 8.904, 11.992], [3.999, 6.856, 13.095], [5.523, 6.565, 16.049], [6.907, 5.213, 18.2], [1.11, 0.56, 15.136], [2.477, 8.199, 12.717], [10.268, 3.905, 19.501], [6.638, 5.094, 16.361], [3.274, 5.476, 14.062], [8.951, 6.989, 17.511], [6.627, 4.382, 13.127], [4.72, 2.719, 15.914], [9.825, 7.706, 14.65], [8.25, 9.4, 17.805], [4.587, 3.957, 17.68], [9.914, 10.058, 16.065]]}, "run_times": ["melt and quench of 2 cells with the learned potential PET-MAD, 64 runs (166 atoms): 2,570 to 5,156 s each on 4 vCPUs (AMD EPYC, Intel Xeon).", "r²SCAN relaxation, 128 runs (166 atoms): 388 to 4,850 s each on 16 vCPUs (AMD EPYC, Intel Xeon).", "HSE06 single point, 4 runs (166 atoms): 879 to 1,239 s each on 16 vCPUs (AMD EPYC, Intel Xeon)."]}